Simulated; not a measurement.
{"formula": "CoP2O6", "space_group": "C2/c", "property": "phonon spectrum", "method": {"name": "harmonic phonons by finite displacements in r²SCAN+U", "program": "The DFT code for the forces and phonopy 4.13 for the interpolation, with our own scripts for the force constants and sums", "known_error": "In our tests of r²SCAN on magnetic insulators, mostly with a U, the highest optical frequency at Γ, without any longitudinal shift, was typically 1% from the measured one and at worst 35% (17 crystals), and the entropy, which lacks the spins' part, up to 22% too low (4)."}, "notes": ["The force constants are from frozen waves at 6 distinct wavevectors, on a superlattice that is at least 9 Å across.", "On a superlattice under 10 Å across the displacements may be off by 5% or more, since it has few of the long waves on which they rest.", "The sums over the modes are given whether or not the crystal survives to each temperature, and leave out anharmonicity, thermal expansion and the spins' part.", "An instability between the calculated wavevectors could be missed, as could a weak one to a uniform strain.", "The Debye temperature is that of a Debye spectrum with the same mean frequency, and can lie far from the usual one, which rests on the sound waves.", "The dispersion's lines are in the reciprocal axes of the conventional cell, and run from Γ up to the wave that doubles the primitive cell. A point with * is interpolated, which is least sure for the lowest branches, and can make a real mode imaginary. On a superlattice under 10 Å across, a low mode with * can be off by half or more, as one was in our test of HfVGe. Without the LO–TO splitting, its longitudinal modes may be too low at ζ = 0, and any interpolated point is less sure.", "Wavevectors q are in the reciprocal axes of the conventional cell.", "The remaining notes are on the crystal's structure and ground state.", "A crystal with this formula and space group has been made, but this one began from another, predicted structure, and needn't have the same arrangement of atoms.", "In our tests on oxides, the gap in r²SCAN with a U missed measured ones by 0.5 eV on average, and was about as often too wide as too narrow.", "r²SCAN+U can choose the wrong magnetic order, or give one to a crystal that really has none."], "caution": "Some of these results are doubtful; see the notes after them.", "values": {"has_imaginary_modes": false, "highest_frequency_cm-1": 1354, "optical_frequencies_at_gamma_cm-1": [101, 108, 118, 131, 146, 158, 171, 182, 192, 210, 222, 230, 265, 281, 281, 317, 320, 328, 356, 359, 361, 370, 374, 379, 394, 459, 461, 471, 484, 512, 551, 559, 562, 574, 574, 693, 722, 776, 780, 884, 887, 1028, 1041, 1056, 1066, 1103, 1162, 1238, 1242, 1254, 1262], "frequencies_at_zone_boundary_cm-1": {"q = (1, 0, 0)": [63, 67, 97, 111, 114, 122, 156, 158, 168, 170, 187, 207, 209, 216, 239, 240, 253, 289, 312, 314, 328, 357, 367, 374, 376, 377, 382, 390, 454, 459, 468, 488, 514, 551, 561, 566, 571, 583, 701, 731, 775, 782, 884, 886, 1040, 1040, 1057, 1080, 1105, 1165, 1222, 1229, 1261, 1354], "q = (1/2, 1/2, 0)": [68, 76, 82, 96, 107, 118, 128, 154, 165, 176, 177, 184, 218, 224, 242, 255, 270, 278, 319, 321, 339, 343, 363, 364, 370, 372, 384, 394, 455, 470, 474, 475, 541, 550, 558, 563, 574, 578, 700, 724, 777, 779, 884, 886, 1035, 1047, 1062, 1069, 1133, 1150, 1230, 1241, 1265, 1338], "q = (1/2, 1/2, 1/2)": [78, 107, 114, 128, 136, 139, 152, 158, 196, 201, 210, 231, 234, 237, 251, 265, 268, 277, 302, 309, 331, 335, 346, 354, 360, 364, 430, 435, 442, 443, 490, 492, 501, 509, 588, 591, 598, 606, 709, 713, 736, 739, 992, 996, 1007, 1025, 1082, 1083, 1110, 1112, 1239, 1245, 1253, 1280], "q = (0, 0, 1/2)": [99, 99, 110, 110, 129, 129, 154, 154, 182, 182, 237, 237, 244, 244, 258, 258, 271, 271, 307, 307, 328, 328, 341, 341, 374, 374, 433, 433, 440, 440, 481, 481, 513, 513, 587, 587, 608, 608, 715, 715, 733, 733, 986, 986, 1030, 1030, 1095, 1095, 1107, 1107, 1243, 1243, 1254, 1254], "q = (1, 0, 1/2)": [113, 113, 124, 124, 137, 137, 172, 172, 198, 198, 210, 210, 237, 237, 256, 256, 265, 265, 317, 317, 324, 324, 341, 341, 365, 365, 438, 438, 441, 441, 481, 481, 518, 518, 588, 588, 600, 600, 704, 704, 743, 743, 997, 997, 1007, 1007, 1091, 1091, 1104, 1104, 1225, 1225, 1286, 1286]}, "dispersion_cm-1": {"(ζ, 0, 0)": {"ζ = 0": [0, 0, 0, 101, 108, 118, 131, 146, 158, 171, 182, 192, 210, 222, 230, 265, 281, 281, 317, 320, 328, 356, 359, 361, 370, 374, 379, 394, 459, 461, 471, 484, 512, 551, 559, 562, 574, 574, 693, 722, 776, 780, 884, 887, 1028, 1041, 1056, 1066, 1103, 1162, 1238, 1242, 1254, 1262], "ζ = 1/2*": [57, 67, 90, 103, 106, 122, 135, 142, 167, 174, 180, 195, 208, 231, 233, 254, 262, 293, 316, 319, 327, 354, 363, 366, 373, 380, 381, 395, 449, 457, 476, 486, 519, 556, 561, 568, 575, 579, 695, 721, 775, 782, 886, 888, 1032, 1047, 1057, 1076, 1128, 1145, 1225, 1236, 1270, 1319], "ζ = 1": [63, 67, 97, 111, 114, 122, 156, 158, 168, 170, 187, 207, 209, 216, 239, 240, 253, 289, 312, 314, 328, 357, 367, 374, 376, 377, 382, 390, 454, 459, 468, 488, 514, 551, 561, 566, 571, 583, 701, 731, 775, 782, 884, 886, 1040, 1040, 1057, 1080, 1105, 1165, 1222, 1229, 1261, 1354]}, "(0, ζ, 0)": {"ζ = 0": [0, 0, 0, 101, 108, 118, 131, 146, 158, 171, 182, 192, 210, 222, 230, 265, 281, 281, 317, 320, 328, 356, 359, 361, 370, 374, 379, 394, 459, 461, 471, 484, 512, 551, 559, 562, 574, 574, 693, 722, 776, 780, 884, 887, 1028, 1041, 1056, 1066, 1103, 1162, 1238, 1242, 1254, 1262], "ζ = 1/2*": [54, 71, 89, 97, 108, 120, 128, 156, 159, 166, 171, 187, 211, 223, 244, 263, 270, 277, 318, 320, 340, 344, 360, 367, 367, 371, 386, 391, 465, 465, 469, 474, 537, 542, 552, 564, 572, 578, 705, 730, 777, 779, 882, 885, 1038, 1041, 1061, 1066, 1111, 1160, 1230, 1248, 1258, 1325], "ζ = 1": [63, 67, 97, 111, 114, 122, 156, 158, 168, 170, 187, 207, 209, 216, 239, 240, 253, 289, 312, 314, 328, 357, 367, 374, 376, 377, 382, 390, 454, 459, 468, 488, 514, 551, 561, 566, 571, 583, 701, 731, 775, 782, 884, 886, 1040, 1040, 1057, 1080, 1105, 1165, 1222, 1229, 1261, 1354]}, "(0, 0, ζ)": {"ζ = 0": [0, 0, 0, 101, 108, 118, 131, 146, 158, 171, 182, 192, 210, 222, 230, 265, 281, 281, 317, 320, 328, 356, 359, 361, 370, 374, 379, 394, 459, 461, 471, 484, 512, 551, 559, 562, 574, 574, 693, 722, 776, 780, 884, 887, 1028, 1041, 1056, 1066, 1103, 1162, 1238, 1242, 1254, 1262], "ζ = 1/4*": [65, 69, 97, 109, 124, 138, 151, 158, 173, 182, 193, 198, 225, 236, 255, 262, 272, 277, 289, 300, 324, 348, 350, 360, 367, 382, 403, 412, 441, 471, 482, 510, 510, 526, 563, 571, 580, 591, 692, 720, 759, 765, 920, 948, 1017, 1050, 1073, 1088, 1100, 1138, 1240, 1242, 1251, 1263], "ζ = 1/2": [99, 99, 110, 110, 129, 129, 154, 154, 182, 182, 237, 237, 244, 244, 258, 258, 271, 271, 307, 307, 328, 328, 341, 341, 374, 374, 433, 433, 440, 440, 481, 481, 513, 513, 587, 587, 608, 608, 715, 715, 733, 733, 986, 986, 1030, 1030, 1095, 1095, 1107, 1107, 1243, 1243, 1254, 1254]}}, "density_of_states": {"bin_width_cm-1": 100, "percent_of_modes": [4, 16, 15, 15, 9, 11, 2, 6, 1, 3, 8, 3, 6, 1]}, "mean_frequency_cm-1": 524, "mean_frequency_by_element_cm-1": {"Co": 210, "P": 638, "O": 539}, "debye_temperature_of_the_mean_frequency_K": 1006, "widest_gap_cm-1": 94, "branch_groups": [{"branches": 38, "range_cm-1": [0, 609], "kinetic_energy_percent": {"O": 67, "P": 17, "Co": 16}}, {"branches": 4, "range_cm-1": [686, 788], "kinetic_energy_percent": {"P": 53, "O": 47}}, {"branches": 8, "range_cm-1": [882, 1165], "kinetic_energy_percent": {"O": 79, "P": 21}}, {"branches": 4, "range_cm-1": [1221, 1354], "kinetic_energy_percent": {"O": 58, "P": 42}}], "zero_point_energy_meV_per_atom": 97.5, "vibrational_free_energy_meV_per_atom": {"50 K": 97, "100 K": 96, "200 K": 90, "298 K": 77, "600 K": 8, "1000 K": -133}, "vibrational_entropy_J_per_K_mol_atoms": {"50 K": 0.8, "100 K": 3.4, "200 K": 9.5, "298 K": 15.0, "600 K": 28.0, "1000 K": 39.5}, "isochoric_heat_capacity_J_per_K_mol_atoms": {"50 K": 2.0, "100 K": 5.9, "200 K": 11.9, "298 K": 15.7, "600 K": 21.2, "1000 K": 23.4}, "isochoric_specific_heat_at_298_K_J_per_g_K": 0.651, "mean_on_site_force_constant_N_per_m": {"Co": 188, "P": 1011, "O": 392}, "rms_displacement_along_one_axis_at_298_K_Å": {"Co": 0.076, "P": 0.07, "O": 0.094}, "rms_displacement_along_one_axis_at_0_K_Å": {"Co": 0.041, "P": 0.04, "O": 0.058}, "rms_displacement_by_axis_at_298_K_Å": {"Co": {"a": 0.071, "b": 0.081, "c": 0.078}, "P": {"a": 0.068, "b": 0.077, "c": 0.066}, "O": {"a": 0.086, "b": 0.102, "c": 0.091}}}, "structure": {"cell": {"a": 9.793, "b": 8.872, "c": 4.994, "beta": 108.43}, "sites": [["Co", "4e", 0, 0.1127, 0.25], ["P", "8f", 0.2118, 0.4106, 0.2398], ["O", "8f", 0.15, 0.2571, 0.1921], ["O", "8f", 0.127, 0.0713, 0.6597], ["O", "8f", 0.1467, 0.4946, 0.4565]], "relaxed_in": "r²SCAN+U (U = 2.3 eV on Co)", "starting_structure": "a calculated one from the Alexandria database"}, "ground_state": {"method": "r²SCAN+U", "program": "dft", "energy_above_hull_meV_per_atom": 0, "magnetic_order": "antiferromagnetic"}, "notes_on_the_results": {"notes": ["No Born charges could be had, so the LO–TO splitting is left out near Γ, and the top of each band of modes may be too low. So may the highest frequency, and any gap between the bands may be too wide or not be real.", "The zone's boundary is listed only where a wave doubles the cell. The softest mode there has 67% of its kinetic energy on O and 32% on P. O moves furthest.", "The forces are those of its calculated antiferromagnetic order at 0 K.", "The remaining notes are on the crystal's structure and ground state.", "The crystal's relaxation moved far from the starting structure."]}, "run_times": {"this_property": ["r²SCAN+U single point, 125 runs (spin-polarised): from 26 s (36 atoms, 32 k-points) to 6.3 min (72 atoms, 16 k-points) on 16 vCPUs, summing to 5.5 h.", "PBEsol+U single point, 4 runs (36 atoms, 24 k-points, spin-polarised): 25 to 98 s each on 4 vCPUs (Intel Xeon), summing to 3.9 min.", "PBEsol+U search for the lowest filling of the orbitals, 2 runs (36 atoms, 6 k-points, spin-polarised, light settings): 5.9 to 7.5 min each on 4 vCPUs (Intel Xeon).", "PBEsol+U relaxation, 4 runs (36 atoms, spin-polarised): from 25 s (24 k-points, 2 steps) to 63 s (96 k-points, 2 steps) on 16 vCPUs (Intel Xeon), summing to 3.1 min.", "PBEsol+U single point with band energies, 2 runs (36 atoms, 96 k-points, spin-polarised): 67 s (bands at 20 k-points) and 2.2 min (bands at 67 k-points) on 16 vCPUs (Intel Xeon).", "PBEsol+U DFPT permittivity and Born charges with their ground state (36 atoms, 24 k-points, spin-polarised): 15 min on 16 vCPUs (Intel Xeon).", "phonopy, phonon spectrum and thermal properties from given force constants (18 atoms): 2 s on 4 vCPUs (AMD EPYC).", "phonopy, phonon density of states from given force constants (18 atoms): 2 s on 4 vCPUs (AMD EPYC).", "phonopy, phonon dispersion from given force constants (18 atoms): 2 s on 4 vCPUs (AMD EPYC).", "Together these used 94 vCPU-hours."]}}